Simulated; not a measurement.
{"formula": "Co3Ni3Pt", "space_group": "P6_3/m", "property": "plasma frequency and Fermi velocity", "method": {"name": "r²SCAN", "program": "The DFT code and BoltzTraP2 26.3.1", "known_error": "In our tests on 28 metals, its plasma frequencies missed the measured ones by 13% in the median and were mostly too high, most of all in the magnets Fe and FeSn, at 1.7 and 2.6 times the measured."}, "notes": ["BoltzTraP2 interpolated the bands from 2829 irreducible k-points. The sums over the Fermi surface are at 300 K, without spin–orbit coupling. The plasma frequency is Drude's, unscreened. All electrons are taken to have one mean free path λ, which isn't calculated. Correlations that make electrons heavier are left out.", "These are the figures of the magnetic order that is given, and can change much with that order.", "The remaining notes are on the crystal's structure and ground state.", "r²SCAN puts the magnetic metals Cr, Fe and Co too low in energy beside many of their compounds, so one that has been made can seem unstable, most of all where that element is among its competing phases.", "r²SCAN can give a metal moments that are too large, or that the real one lacks, and can choose the wrong order."], "structure": {"cell": {"a": 6.704, "c": 4.114}, "sites": [["Co", "6h", 0.4708, 0.0921, 0.25], ["Ni", "6h", 0.0397, 0.8113, 0.25], ["Pt", "2c", "1/3", "2/3", 0.25]], "relaxed_in": "r²SCAN", "starting_structure": "a calculated one from the Alexandria database"}, "values": {"plasma_frequency_eV": 5.21, "rms_fermi_velocity_1e5_m_per_s": 3.67, "resistivity_times_mean_free_path_1e-16_ohm_m2": 10.5, "lowest_plasma_frequency_eV": 5.1, "highest_plasma_frequency_eV": 5.42, "resistivity_times_mean_free_path_along_best_axis_1e-16_ohm_m2": 8.24, "resistivity_times_mean_free_path_along_worst_axis_1e-16_ohm_m2": 12.2, "spin_polarisation_of_current_percent": 79}, "ground_state": {"method": "r²SCAN", "program": "dft", "energy_above_hull_meV_per_atom": 44, "magnetic_order": "ferromagnetic"}, "notes_on_the_results": {"notes": ["The plasma frequency is 5.10 eV in the ab plane and 5.42 along c, with a root mean square of 5.21.", "The resistivity times λ is 12.2 × 10⁻¹⁶ Ω m² in the ab plane and 8.24 along c, with a harmonic mean of 10.5.", "The mean plasma frequency is 4.94 eV for the majority spin and 1.67 eV for the minority spin, which add in squares. In these sums the two spins have 0.14 and 0.74 states per eV and atom, with root-mean-square velocities of 8.87 and 1.28 × 10⁵ m/s. With one relaxation time, the current's spin polarisation is 79%, in favour of the majority spin."]}, "run_times": {"this_property": ["r²SCAN single point with band energies, 28 runs (14 atoms, 768 k-points, spin-polarised): from 21 s (bands at 54 k-points) to 94 s (bands at 257 k-points) on 16 vCPUs, summing to 20 min.", "BoltzTraP2, band interpolation and Boltzmann transport, 5 runs (14 atoms): from 25 s (22 bands, 54 irreducible k-points) to 99 s (23 bands, 2,829 irreducible k-points) on 4 vCPUs (AMD EPYC), summing to 4.5 min.", "Together these used 5.6 vCPU-hours."]}}